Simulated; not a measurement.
{"formula": "C9H9CuNO2S", "space_group": "P-1", "property": "orbital make-up of the electronic states", "method": {"name": "r²SCAN+rVV10, with Löwdin's projections of the states", "program": "our DFT code", "known_error": "In our tests on 61 crystals, our DFT code and VASP agreed within 0.05 eV on a centre and 1 point on a share nine times in ten, but another choice of orbitals often changes a share by 10 to 60% of itself, and typically moves a centre by 0.1 eV, or by 0.3 for an early metal's d and 0.7 for a metal's p."}, "notes": ["Our DFT code projects the states on free atoms' orbitals, made orthogonal by Löwdin's method, and our own script averages over energy, so counts and shares are approximate.", "A shell's centre is the mean energy of the middle 80% of its filled states, over all its element's atoms, and its marks are the means around their 10% and 90% points. Its count includes its share of the bonds, so a formally empty shell has one too.", "Energies are from the valence-band top, and states are counted down to −12 eV. A shell may have gaps between its marks, so its centre is a mean and needn't be a level. Weight in a distant band can pull a mark far out, and the centre too.", "The shares of the highest filled and the lowest empty state are means over any states that are degenerate with them. Those within 0.3 eV can differ, since a flatter band nearby can outweigh that state.", "The rest of the states lies in shells that aren't named, such as most elements' outer s, or in no orbital, as between the atoms. Most metals' empty p shells aren't projected on, so their neighbours' counts and shares take in part of that weight.", "The remaining notes are on the crystal's structure and ground state.", "Without a U, the gap in r²SCAN+rVV10 of a compound with moments on an open d shell can be several times too narrow.", "r²SCAN+rVV10 can choose the wrong magnetic order, or give one to a crystal that really has none."], "caution": "Some of these results are doubtful; see the notes after them.", "structure": {"cell": {"a": 5.661, "b": 8.197, "c": 10.505, "alpha": 85.17, "beta": 75.03, "gamma": 70.07}, "sites": [["N", "2i", 0.0661, 0.0164, 0.2639], ["H", "2i", 0.0066, 0.317, 0.1956], ["H", "2i", 0.1094, 0.3811, 0.3243], ["H", "2i", 0.1387, 0.0147, 0.5529], ["H", "2i", 0.2762, 0.4066, 0.914], ["H", "2i", 0.3388, 0.6622, 0.497], ["H", "2i", 0.3983, 0.1598, 0.4798], ["H", "2i", 0.3974, 0.5449, 0.2749], ["H", "2i", 0.4294, 0.3589, 0.1118], ["H", "2i", 0.4368, 0.7936, 0.7735], ["Cu", "2i", 0.261, 0.9566, 0.0848], ["C", "2i", 0.0811, 0.057, 0.655], ["C", "2i", 0.1483, 0.2531, 0.808], ["C", "2i", 0.1512, 0.2781, 0.2537], ["C", "2i", 0.1914, 0.179, 0.6832], ["C", "2i", 0.3035, 0.3514, 0.8188], ["C", "2i", 0.3732, 0.2154, 0.5745], ["C", "2i", 0.4213, 0.2387, 0.1656], ["C", "2i", 0.4848, 0.381, 0.7115], ["C", "2i", 0.4805, 0.6856, 0.4127], ["O", "2i", 0.1222, 0.1325, 0.3339], ["O", "2i", 0.4747, 0.1034, 0.0793], ["S", "2i", 0.0836, 0.7645, 0.0527]], "relaxed_in": "r²SCAN+rVV10", "starting_structure": "a measured one from the Crystallography Open Database"}, "values": {"filled_shells": {"N 2p": {"electrons_per_atom": 3.2, "centre_eV": -6.24, "lower_mark_eV": -10.0, "upper_mark_eV": -1.9}, "H 1s": {"electrons_per_atom": 0.7, "centre_eV": -6.42, "lower_mark_eV": -10.4, "upper_mark_eV": -3.3}, "Cu 3d": {"electrons_per_atom": 9.3, "centre_eV": -2.42, "lower_mark_eV": -4.5, "upper_mark_eV": -0.9}, "C 2p": {"electrons_per_atom": 2.7, "centre_eV": -5.75, "lower_mark_eV": -9.7, "upper_mark_eV": -2.2}, "O 2p": {"electrons_per_atom": 4.5, "centre_eV": -4.63, "lower_mark_eV": -9.0, "upper_mark_eV": -1.1}, "S 3p": {"electrons_per_atom": 4.4, "centre_eV": -2.62, "lower_mark_eV": -6.1, "upper_mark_eV": -0.1}}, "shares_within_0.3_eV_of_the_valence_band_top_percent": {"S 3p": 39, "Cu 3d": 25, "C 2p": 15, "O 2p": 9, "N 2p": 5, "H 1s": 1, "the rest": 5}, "shares_within_0.3_eV_of_the_conduction_band_bottom_percent": {"Cu 3d": 46, "O 2p": 20, "S 3p": 16, "C 2p": 4, "N 2p": 4, "H 1s": 2, "the rest": 7}, "shares_of_the_highest_filled_state_percent": {"S 3p": 41, "Cu 3d": 23, "C 2p": 17, "O 2p": 8, "N 2p": 5, "H 1s": 1, "the rest": 4}, "shares_of_the_lowest_empty_state_percent": {"Cu 3d": 47, "O 2p": 20, "S 3p": 15, "C 2p": 5, "N 2p": 4, "H 1s": 2, "the rest": 8}}, "ground_state": {"method": "r²SCAN+rVV10", "program": "our DFT code", "energy_above_hull_meV_per_atom": 309, "magnetic_order": "antiferromagnetic"}, "notes_on_the_results": {"notes": ["What a shell has below the lowest energy that is counted, as in the 2s bands of N, O and F, is left out, so its count can be short. That limit may run through a band here, so the marks and centres of H 1s may depend on it."]}, "run_times": {"this_property": ["Our DFT code, r²SCAN+rVV10 single point with density of states (92 atoms, 36 k-points, 288-point k-mesh for the density of states, spin-polarised): 12 min on 16 vCPUs (AMD EPYC)."]}}